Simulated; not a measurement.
{"formula": "CuPtS4", "space_group": "C2/c", "property": "a calculation that gave no result", "of": {"calculation": "the phonons' Boltzmann equation", "settings": {"functional": "r2SCAN", "temperature": 300, "grain": 100}}, "method": {"name": "the phonons' Boltzmann equation, for the crystal as relaxed in r²SCAN+rVV10", "program": "dft"}, "caution": "The crystal's structure or ground state is in some doubt; see the notes after the results.", "structure": {"cell": {"a": 12.09, "b": 8.763, "c": 5.447, "beta": 115.51}, "sites": [["Cu", "4e", 0, 0.2206, 0.25], ["Pt", "4c", 0.25, 0.25, 0], ["S", "8f", 0.0695, 0.1413, 0.9482], ["S", "8f", 0.1863, 0.309, 0.5474]], "relaxed_in": "r²SCAN+rVV10", "starting_structure": "a calculated one from the Alexandria database"}, "ground_state": {"method": "r²SCAN+rVV10", "program": "dft", "energy_above_hull_meV_per_atom": 146, "magnetic_order": "antiferromagnetic"}, "notes_on_the_results": {"notes": ["The conductivity isn't settled, since in 2 of the first 2 pairs of displaced supercells the electrons settled with other magnetic moments than the crystal's at rest. The supercells have other k-points and another smearing than the ground state, which can change a metal's moments too.", "The remaining notes are on the crystal's structure and ground state.", "Only some starts reach its moments, and DFT often gives such a metal moments that the real one lacks, so this one's may not be real.", "The ground state's bands, in r²SCAN+rVV10, touch or overlap only slightly, and that functional can close a real gap."]}, "run_times": {"this_calculation": ["Drawing of randomly displaced supercells: 2 s on 4 vCPUs (AMD EPYC).", "r²SCAN+rVV10 single point, 4 runs (spin-polarised): from 97 s (36 atoms, 36 k-points) to 5.5 min (60 atoms, 18 k-points) on 16 vCPUs, summing to 15 min.", "Together these used 4.0 vCPU-hours."]}}